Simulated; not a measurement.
{"formula": "CoGe", "space_group": "C2/m", "property": "vacancy", "of": {"defect": "Ge vacancy", "charge": 0}, "method": {"name": "r²SCAN supercell, relaxed in a fixed cell", "program": "dft", "known_error": "In 25 pure metals the vacancy's energy was 0.3 eV from the measured one on average and up to 1.1 eV off; no alloy or metallic compound was checked, and of magnetic compounds only two oxides, whose O vacancies were 0.3 and 0.9 eV too high."}, "notes": ["Those differ slightly, which adds to the error of any difference between the runs, and can by itself fail a check.", "An element's sites are numbered in the order in which the structure lists them.", "The remaining notes are on the crystal's structure and ground state.", "r²SCAN puts the magnetic metals Cr, Fe and Co too low in energy beside many of their compounds, so one that has been made can seem unstable, most of all where that element is among its competing phases."], "caution": "The crystal's structure or ground state is in some doubt; see the notes after the results.", "values": {"formation_energy_with_its_atom_put_in_its_element_eV": null, "element_as": null, "change_of_net_moment_muB": null}, "structure": {"cell": {"a": 11.608, "b": 3.715, "c": 4.873, "beta": 99.31}, "sites": [["Co", "2a", 0, 0, 0], ["Co", "2c", 0, 0, 0.5], ["Co", "4i", 0.1955, 0, 0.3253], ["Ge", "4i", 0.1838, 0, 0.8179], ["Ge", "4i", 0.4312, 0, 0.7197]], "relaxed_in": "r²SCAN", "starting_structure": "a calculated one from the Materials Project"}, "ground_state": {"method": "r²SCAN", "program": "dft", "energy_above_hull_meV_per_atom": 58, "magnetic_order": "none"}, "notes_on_the_results": {"notes": ["Its energy isn't settled. It changes the moments of atoms over 5.4 Å away by up to 0.8 μB, so either its own holes or electrons have settled far from it, or the whole supercell has turned magnetic. In a supercell of 72 atoms that repeats every 9.9 Å, the calculation gave 1.82 eV for the vacancy on Ge2, against Ge (space group Fd-3m). The cell's net moment changed by 4.79 μB. A lone vacancy's energy in this crystal may be very different, so nothing here counts as a value. A learned potential (PET-OMat) gave DFT its first guess.", "The remaining notes are on the crystal's structure and ground state.", "The crystal lies 58 meV per atom above another structure of this formula, one built by analogy with a form of NiGe, in space group Pnma."]}, "run_times": {"this_property": ["The learned potential PET-OMat, relaxations of a supercell with a vacancy (71 atoms, 2 defect positions): 41 s on 16 vCPUs (AMD EPYC).", "r²SCAN relaxation in a fixed cell, 7 runs (18 k-points): from 97 s (71 atoms, 5 steps) to 9.1 min (71 atoms, spin-polarised, 8 steps) on 16 vCPUs (AMD EPYC), summing to 34 min.", "r²SCAN single point, 7 runs: from 42 s (8 atoms, 1,440 k-points) to 6.0 min (71 atoms, 18 k-points, spin-polarised) on 16 vCPUs (AMD EPYC), summing to 26 min.", "r²SCAN single point (8 atoms, 162 k-points): 9 s on 4 vCPUs (AMD EPYC).", "r²SCAN single point (71 atoms, 160 k-points, spin-polarised): 10 min on 32 vCPUs (AMD EPYC).", "r²SCAN single point, with its SCF unconverged, 2 runs (71 atoms, 18 k-points, spin-polarised): 28 to 30 min each on 16 vCPUs (AMD EPYC).", "r²SCAN single point, 2 runs (71 atoms, 18 k-points, spin-polarised): 62 to 89 min each on 32 vCPUs (Intel Xeon).", "r²SCAN single point (71 atoms, 18 k-points, spin-polarised): 42 min on 16 vCPUs (AMD EPYC).", "Together these used 129 vCPU-hours.", "Its runs, timed or not, include those on the perfect crystal, but not any shared ones behind its element's energy."]}}